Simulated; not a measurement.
{"reaction": "Nb(NMe2)5 + HF → NbF(NMe2)4 + HNMe2", "what": "Exchange of NMe2 in pentakis(dimethylamido)niobium with HF, in the gas", "ligands": {"NMe2": "dimethylamido"}, "about": "Each species is calculated as one uncharged molecule in vacuum, in its lowest form found, whatever its form in a real solid, liquid or vapour. Molecules are chosen to fill series, and some have never been made.", "series": ["Exchange of X in NbX5 with HF, in the gas", "Exchange of NMe2 in Nb(NMe2)5 with a co-reactant, in the gas"], "method": {"program": "The DFT code, in Gaussian basis sets, with all electrons and scalar relativity (X2C).", "structures": "Shapes, conformers and spins were searched with the learned potential OrbMol-v2. The lowest few of each spin were then relaxed in PBE0-D3(BJ), which also gave the harmonic vibrations. That used x2c-TZVPPall on C and H, and the energies' basis on other atoms.", "energies": "Single points on those structures, each with a search for lower electronic states, in x2c-TZVPPall (quadruple zeta from K on) with added diffuse functions, and with no counterpoise correction. Open shells are unrestricted, and so is a singlet where that lowers it. Each species has the spin that is lowest in ωB97M-V, which is the main method. ωB97M(2) is a double hybrid.", "CCSD(T)": "On restricted Hartree–Fock orbitals, in x2c-TZVPPall, plus MP2's change on going to x2c-QZVPPall with added diffuse functions. Hf to Hg instead have cc-pwCVTZ-PP and cc-pwCVQZ-PP, with core potentials. The valence is correlated, with any shells just under it, and the rest is frozen. It isn't extrapolated to a complete basis.", "thermal_terms": "An ideal gas at 1 bar, of rigid rotors with PBE0-D3(BJ)'s unscaled harmonic vibrations. The entropy of modes under about 100 cm⁻¹ is damped by Grimme's formula. Only one conformer counts, so entropies and free energies of floppy molecules are rough. All the methods share these terms, and the spin–orbit shift.", "charges_and_bond_orders": "Intrinsic charges and spin populations come from the DFT code's own form of intrinsic atomic orbitals, and bond orders are Wiberg–Mayer indices in similar orbitals.", "spin_orbit_coupling": "Its shift is that of self-consistent two-component PBE0, in a triple-zeta basis with spin–orbit core potentials on heavy atoms. A light degenerate radical has its first-order lowering instead, and a free F, Cl or Br atom has its hydride's shift plus that lowering (an atom's from the DFT code's built-in PBE atom)."}, "check_against_measurements": "This reaction counts as unchecked, as the check had too few cases like it. On 30 measured exchange enthalpies (nearly all the mean, per ligand, of replacing all of a centre's halides, methyls or hydrides with HF or water), ωB97M-V is off by a mean of 5 kJ/mol (11%), and passes the marks that were set beforehand.", "check_of_the_search": "Of 139 random reactions that were searched again, with 2.5 times the effort and other random starts, 0 of 263 species and 2 of 32 saddles came out over 4 kJ/mol lower. The largest fall in a barrier was 41 kJ/mol (13%). The reaction enthalpies moved by a mean of 0.1 kJ/mol (0.04%). That leaves out 1 whose repeat hadn't ended.", "products_less_reactants": {"enthalpy_at_298_K_kJ_per_mol": {"ωB97M-V": -111.1, "PBE0-D3(BJ)": -104.4, "r²SCAN-D4": -112.2, "ωB97M(2)": -105.6, "CCSD(T)": -96.7}, "agreement": "The 5 values agree on its sign. They span 16 kJ/mol, or 14% of ωB97M-V's.", "its_parts_kJ_per_mol": {"ωB97M-V electronic energy": -117.9, "spin–orbit shift": 0.0, "PBE0-D3(BJ) zero-point energy": 9.4, "heating to 298 K": -2.5}, "PBE0-D3(BJ)_entropy_at_298_K_J_per_mol_K": 52, "ωB97M-V_Gibbs_energy_at_1_bar_kJ_per_mol": {"298 K": -127, "500 K": -135, "700 K": -143}, "D3(BJ)_dispersion's_part_of_PBE0's_value_kJ_per_mol": 25.2}, "barrier": {"path": "One step, in the reactant's spin, in which one molecule of the co-reactant binds to the centre, and passes a hydrogen to the leaving ligand's donor atom. No other mechanism was searched, and one may be faster. Any complex of the two reactants isn't calculated here. Where a Lewis acid meets a base such as NH3 or H2O, the barrier from their complex can be higher by 100 kJ/mol or more.", "search": "It's the lowest found in 56 tries with the learned potential OrbMol-v2, refined in PBE0-D3(BJ). It was followed downhill to both sides in PBE0-D3(BJ) too.", "check_against_measurements": "This kind of step is unchecked, as the check had no such case. A check on 9 measured activation energies (of β-hydride elimination from alkyls of B, Al and Ga, and of the decay of SiH4, Si2H6 and GeH4) missed its marks, as only 5 gave a saddle in PBE0. With ωB97M-V added for such saddles, 9 of the same cases give one, and ωB97M-V is off by a mean of 10 kJ/mol (6.3%), and most on Si2H6, whose saddle lies under its products. Its changes between like molecules are 83% off, and too few are clear for a verdict.", "notes": ["The saddle lies below the separate reactants, which first bind to each other."], "from_the_separate_reactants_to_the_saddle_without_tunnelling": {"enthalpy_at_298_K_kJ_per_mol": {"ωB97M-V": -43.8, "PBE0-D3(BJ)": -47.7, "r²SCAN-D4": -55.4, "ωB97M(2)": -43.1}, "agreement": "The 4 values agree on its sign. They span 12 kJ/mol, or 28% of ωB97M-V's.", "its_parts_kJ_per_mol": {"ωB97M-V electronic energy": -42.3, "spin–orbit shift": 0.0, "PBE0-D3(BJ) zero-point energy": 3.0, "heating to 298 K": -4.6}, "PBE0-D3(BJ)_entropy_at_298_K_J_per_mol_K": -137, "ωB97M-V_Gibbs_energy_at_1_bar_kJ_per_mol": {"298 K": -3, "500 K": 26, "700 K": 56}, "D3(BJ)_dispersion's_part_of_PBE0's_value_kJ_per_mol": -9.8}, "saddle_in_PBE0-D3(BJ)": {"imaginary_wavenumber_cm⁻¹": 234, "breaking": [{"bond": "F–H", "length_Å": 1.119, "order": 0.4}, {"bond": "Nb–N", "length_Å": 2.245, "order": 0.43}], "forming": [{"bond": "N–H", "length_Å": 1.301, "order": 0.41}, {"bond": "Nb–F", "length_Å": 2.98, "order": 0.05}], "moving_hydrogen's_intrinsic_charge_e": 0.37, "centre's_intrinsic_charge_e": 1.5, "atoms_Å": "Nb 0.000 0.000 0.000; C -2.888 -0.445 0.684; N -1.950 0.197 -0.197; C -2.573 0.878 -1.302; H -3.486 -1.191 0.143; H -3.568 0.286 1.137; H -2.369 -0.942 1.503; H -3.125 0.178 -1.945; H -1.831 1.385 -1.922; H -3.291 1.632 -0.955; C 0.876 -1.163 2.692; N 1.234 -0.573 1.428; C 2.660 -0.589 1.200; H -0.202 -1.143 2.837; H 1.237 -2.198 2.759; H 1.318 -0.597 3.521; H 3.062 -1.612 1.218; H 3.184 -0.023 1.981; H 2.913 -0.143 0.237; C -0.911 3.150 0.482; N 0.042 2.100 0.792; C 1.322 2.687 1.139; H -1.911 2.733 0.397; H -0.929 3.904 1.280; H -0.675 3.682 -0.450; H 2.003 1.923 1.510; H 1.796 3.174 0.277; H 1.211 3.448 1.922; C -1.069 -2.383 -1.599; N -0.153 -1.954 -0.567; C 0.683 -3.070 -0.205; H -1.754 -1.586 -1.877; H -0.529 -2.694 -2.506; H -1.660 -3.250 -1.271; H 1.301 -3.409 -1.052; H 0.075 -3.934 0.097; H 1.348 -2.817 0.615; C 0.998 1.838 -2.211; N 0.989 0.513 -1.637; C 1.787 -0.386 -2.439; H 0.391 2.527 -1.631; H 0.607 1.817 -3.238; H 2.017 2.243 -2.261; H 2.827 -0.036 -2.494; H 1.409 -0.437 -3.468; H 1.786 -1.390 -2.022; F -1.055 0.964 2.614; H -0.501 1.553 1.840"}}, "rates": {"method": "Transition-state theory for this one path, with no tunnelling or recrossing, for a free precursor molecule in 100 Pa of the co-reactant. It's capped where the step or its reverse would outrun the collisions of hard spheres 5 Å across. Where the two bind by over about 90 kJ/mol, most of the precursor can be held as their complex, and reacts more slowly than this. It's the forward rate alone, in the high-pressure limit, so a small molecule at a reactor's pressure can be far slower, and a surface far faster. The rates aren't checked against measurements, and an error of 10 kJ/mol changes one 8-fold at 300 °C. The methods share their entropies, whose error can be tenfold too, and isn't in the spread.", "200 °C": "In every method it's at the cap that the reactants' meeting sets, 10^6.9 per s, so the energies don't limit it.", "300 °C": {"log10_of_the_rate_per_s": {"ωB97M-V": 6.7, "PBE0-D3(BJ)": 6.9, "r²SCAN-D4": 6.9, "ωB97M(2)": 6.6}, "spread_across_methods_in_powers_of_ten": 0.3, "at the cap that the reactants' meeting sets": ["PBE0-D3(BJ)", "r²SCAN-D4"], "in_ωB97M-V": {"set_by": "the saddle", "ΔH_kJ_per_mol": -45, "log10_of_the_prefactor_of_exp(−ΔH/RT)_per_s": 2.6}}, "400 °C": {"log10_of_the_rate_per_s": {"ωB97M-V": 6.1, "PBE0-D3(BJ)": 6.4, "r²SCAN-D4": 6.9, "ωB97M(2)": 6.1}, "spread_across_methods_in_powers_of_ten": 0.8, "at the cap that the reactants' meeting sets": ["r²SCAN-D4"], "in_ωB97M-V": {"set_by": "the saddle", "ΔH_kJ_per_mol": -45, "log10_of_the_prefactor_of_exp(−ΔH/RT)_per_s": 2.6}}}, "species": [{"species": "Nb(NMe2)5", "name": "pentakis(dimethylamido)niobium", "formula": "C10H30N5Nb", "spin": "singlet", "starts_relaxed": {"by the learned potential": 40, "by DFT, until clearly higher": 1}, "in_PBE0-D3(BJ)": {"bonds_to_the_centre": [{"ligand": "NMe2", "count": 2, "distances_Å": {"Nb–N": 2.022}, "bond_order": 0.9, "relaxed_force_constant_N_per_m": 253, "ligand's_intrinsic_charge_e": -0.31}, {"ligand": "NMe2", "count": 2, "distances_Å": {"Nb–N": 2.04}, "bond_order": 0.9, "relaxed_force_constant_N_per_m": 243, "ligand's_intrinsic_charge_e": -0.31}, {"ligand": "NMe2", "count": 1, "distances_Å": {"Nb–N": 1.984}, "bond_order": 0.98, "relaxed_force_constant_N_per_m": 323, "ligand's_intrinsic_charge_e": -0.27}], "angles_degrees": {"N–Nb–N": [85, 87, 102, 109, 141, 156]}, "centre's_charge_e": {"intrinsic": 1.49, "Bader": 2.52}, "dipole_moment_D": 0.57, "highest_filled_level_eV": -5.45, "orbital_gap_eV": 4.81, "zero_point_energy_kJ_per_mol": 1075.5, "entropy_at_298_K_J_per_mol_K": 668, "strongest_harmonic_infrared_bands_[cm⁻¹,km/mol]": [[985, 512], [2956, 376], [2967, 619], [2978, 228], [2993, 389]], "atoms_Å": "Nb 0.000 0.000 0.000; C -3.018 -0.655 0.308; N -1.992 0.127 -0.322; C -2.547 1.195 -1.111; H -3.736 -1.043 -0.429; H -3.601 -0.068 1.036; H -2.585 -1.504 0.840; H -3.170 0.793 -1.923; H -1.760 1.798 -1.566; H -3.182 1.874 -0.523; C 1.181 -0.232 2.860; N 1.338 -0.444 1.449; C 2.522 -1.208 1.153; H 0.323 0.411 3.061; H 1.027 -1.176 3.407; H 2.073 0.241 3.297; H 2.529 -2.190 1.650; H 3.422 -0.671 1.487; H 2.619 -1.385 0.081; C -1.307 2.401 1.612; N -0.198 1.816 0.908; C 1.008 2.563 1.180; H -2.210 1.811 1.469; H -1.110 2.464 2.693; H -1.506 3.427 1.271; H 1.867 2.127 0.669; H 0.903 3.603 0.839; H 1.241 2.598 2.254; C -0.909 -2.513 -1.354; N -0.224 -2.020 -0.181; C -0.084 -3.073 0.787; H -1.040 -1.724 -2.096; H -0.336 -3.326 -1.822; H -1.904 -2.915 -1.113; H 0.534 -3.897 0.402; H -1.060 -3.511 1.049; H 0.372 -2.700 1.701; C 1.029 1.798 -2.227; N 0.966 0.468 -1.668; C 1.698 -0.479 -2.476; H 0.499 2.510 -1.596; H 0.580 1.828 -3.230; H 2.069 2.137 -2.324; H 2.762 -0.212 -2.533; H 1.312 -0.502 -3.505; H 1.620 -1.484 -2.063"}}, {"species": "HF", "name": "hydrogen fluoride", "formula": "HF", "smiles": "F", "spin": "singlet"}, {"species": "NbF(NMe2)4", "name": "tetrakis(dimethylamido)fluoroniobium", "formula": "C8H24FN4Nb", "spin": "singlet", "starts_relaxed": {"by the learned potential": 32, "by DFT, until clearly higher": 2}, "in_PBE0-D3(BJ)": {"bonds_to_the_centre": [{"ligand": "F", "count": 1, "distances_Å": {"Nb–F": 1.951}, "bond_order": 0.59, "relaxed_force_constant_N_per_m": 258, "ligand's_intrinsic_charge_e": -0.57}, {"ligand": "NMe2", "count": 2, "distances_Å": {"Nb–N": 2.006}, "bond_order": 0.95, "relaxed_force_constant_N_per_m": 248, "ligand's_intrinsic_charge_e": -0.28}, {"ligand": "NMe2", "count": 1, "distances_Å": {"Nb–N": 2.019}, "bond_order": 0.94, "relaxed_force_constant_N_per_m": 267, "ligand's_intrinsic_charge_e": -0.29}, {"ligand": "NMe2", "count": 1, "distances_Å": {"Nb–N": 1.955}, "bond_order": 1.08, "relaxed_force_constant_N_per_m": 342, "ligand's_intrinsic_charge_e": -0.19}], "angles_degrees": {"F–Nb–N": [85, 98, 170], "N–Nb–N": [91, 92, 117, 126]}, "centre's_charge_e": {"intrinsic": 1.6, "Bader": 2.61}, "dipole_moment_D": 2.94, "highest_filled_level_eV": -5.88, "orbital_gap_eV": 5.04, "zero_point_energy_kJ_per_mol": 866.6, "entropy_at_298_K_J_per_mol_K": 622, "strongest_harmonic_infrared_bands_[cm⁻¹,km/mol]": [[560, 244], [995, 599], [2979, 469], [2985, 318], [3013, 187]], "atoms_Å": "Nb 0.000 0.000 0.000; F -1.686 -0.312 0.929; C -1.873 -2.100 -1.242; N -0.523 -1.604 -1.086; C 0.382 -2.374 -1.909; H -2.564 -1.557 -0.604; H -1.926 -3.164 -0.974; H -2.205 -2.015 -2.287; H 0.109 -2.318 -2.973; H 1.408 -2.029 -1.798; H 0.345 -3.435 -1.627; C 2.964 0.377 -1.006; N 1.545 0.383 -1.243; C 1.268 0.720 -2.620; H 3.411 1.357 -1.226; H 3.184 0.126 0.030; H 3.475 -0.352 -1.653; H 1.668 1.710 -2.877; H 0.194 0.731 -2.813; H 1.728 -0.003 -3.308; C 0.118 3.015 -0.567; N -0.694 1.867 -0.235; C -2.089 2.246 -0.192; H 1.175 2.757 -0.596; H -0.019 3.809 0.179; H -0.161 3.441 -1.541; H -2.713 1.403 0.091; H -2.424 2.628 -1.167; H -2.249 3.049 0.540; C 1.633 0.730 2.404; N 1.202 -0.315 1.510; C 1.726 -1.614 1.845; H 2.728 0.816 2.418; H 1.299 0.532 3.430; H 1.220 1.693 2.099; H 1.396 -1.925 2.845; H 1.381 -2.364 1.131; H 2.825 -1.615 1.839"}}, {"species": "HNMe2", "name": "dimethylamine", "formula": "C2H7N", "smiles": "CNC", "spin": "singlet"}], "run_times": ["search over shapes, conformers and spins, with the learned potential OrbMol-v2, 4 runs (2 to 46 atoms): 10 to 698 s each on 4 vCPUs (AMD EPYC).", "PBE0-D3(BJ) relaxations and vibrations, in the DFT code, 2 runs (38 to 46 atoms): 822 to 932 s each on 16 vCPUs (AMD EPYC).", "single points in four functionals, with PBE0's charges and bond orders, in the DFT code, 2 runs (38 to 46 atoms): 354 to 380 s each on 16 vCPUs (AMD EPYC).", "PBE0-D3(BJ) relaxations and vibrations, in the DFT code, 2 runs (2 to 10 atoms): 4 to 17 s each on 4 vCPUs (AMD EPYC).", "single points in four functionals, with PBE0's charges and bond orders, in the DFT code, 2 runs (2 to 10 atoms): 9 to 28 s each on 4 vCPUs (AMD EPYC).", "PBE0 single points without and with spin–orbit coupling, in the DFT code, 3 runs (38 to 48 atoms): 47 to 61 s each on 16 vCPUs (AMD EPYC).", "CCSD(T) in a triple-zeta basis, and MP2 in a quadruple-zeta one, in the DFT code, 2 runs (38 to 46 atoms): 95 to 259 s each on one H200.", "PBE0 single points without and with spin–orbit coupling, in the DFT code, 2 runs (2 to 10 atoms): 3 to 4 s each on 4 vCPUs (AMD EPYC).", "CCSD(T) in a triple-zeta basis, and MP2 in a quadruple-zeta one, in the DFT code (2 atoms): 3 s on 4 vCPUs (AMD EPYC).", "CCSD(T) in a triple-zeta basis, and MP2 in a quadruple-zeta one, in the DFT code (10 atoms): 11 s on 8 vCPUs (AMD EPYC).", "search for the saddle point, with the learned potential OrbMol-v2 (48 atoms): 4,729 s on 4 vCPUs (AMD EPYC).", "PBE0-D3(BJ) saddle search and vibrations, in the DFT code (48 atoms): 951 s on 32 vCPUs (AMD EPYC).", "single points in four functionals, with PBE0's charges and bond orders, in the DFT code (48 atoms): 250 s on 32 vCPUs (AMD EPYC)."]}